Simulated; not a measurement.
{"material": "amorphous SiO₂/largely crystalline HfO₂ with an oxide layer of 50% Be and 50% Ge", "family": "dipole layers between amorphous silica and largely crystalline hafnia", "design": {"dopant": "Be", "codopant": "Ge", "share": 50}, "added_cations_1e14_per_cm2": {"Be": 3.63, "Ge": 3.63}, "method": "Learned potentials made this structure. NEP89 quenched the two films, and PET-MAD relaxed them, and then, with every mass set to 25 u, melted the middle of the stack at 5000 K, held it at 3200 K for 4.5 ps, cooled it to 1400 K in 9 ps and then to 100 K, and relaxed it. r²SCAN at 500 eV (PAW, Γ point, dipole correction) then relaxed it for up to 12 steps, towards 0.12 eV/Å. Atoms tagged 0 stayed where the potentials put them, and those tagged 2 moved as one body. The undoped stacks' and crystalline oxides' values were calculated beforehand in the DFT code, with the same PAW files. A threshold shift is the vacuum step of a blank, which is the same stack with a layer of HfO₂, less this stack's.", "check_against_measurements": "This method missed its check: for six elements, differences between mean shifts were 0.32 V off, where 0.25 was allowed and predicting no change gives 0.44. That supports a large change's direction, and not its size. The other quantities are unchecked. No measured shift was compared for Be. No measured shift was compared for Ge.", "limits": "There is no silicon channel, gate metal or fixed charge, and the layer was put at the interface by hand. The potentials have no explicit long-range electrostatics. PET-MAD's energies favour large dipoles more than r²SCAN's do, so it probably exaggerates differences between layers. The slab's free faces can set its gap. The melt's height is fixed by an assumed volume for each oxide, which the added thickness mostly repeats.", "note": "This is one small glass. Its step scatters from glass to glass by 0.6 to 1.2 V, depending on the layer, so only the mean of many is a prediction. A state's shares are as the DFT code divides it among the atoms, and another division would give other shares.", "zero_of_the_shifts": "The blank only adds HfO₂ to HfO₂, which should shift nothing, yet its vacuum step lies 0.26 ± 0.05 V from that of the stack with no layer, for an unknown cause. So the zero of these shifts is unsure by about that much, and those from the blank were mostly more negative than the measured ones.", "threshold_shift_of_all_cells_V": {"mean": 0.158, "standard_error": 0.072, "cells": 126, "mean_from_the_stack_with_no_layer": 0.423}, "r2SCAN": {"vacuum_step_hafnia_less_silica_eV": -1.439, "slab_gap_eV": 4.072, "highest_filled_state_shares": {"O": 0.94, "Si": 0.04, "Hf": 0.0, "Ge": 0.0, "Be": 0.02}, "lowest_empty_state_shares": {"O": 0.41, "Si": 0.0, "Hf": 0.54, "Ge": 0.04, "Be": 0.0}, "threshold_shift_V": -0.12, "largest_force_left_eV_per_angstrom": 2.969, "dopants": {"Be": {"effective_coordination_number": 3.27, "oxygen_bond_angstrom": 1.581, "share_of_its_oxygens_on_Si": 0.46, "share_of_its_oxygens_on_Hf": 0.69}, "Ge": {"effective_coordination_number": 4.38, "oxygen_bond_angstrom": 1.789, "share_of_its_oxygens_on_Si": 0.24, "share_of_its_oxygens_on_Hf": 0.71}}, "Si_O_Si_bridges": 44, "oxygens_on_one_Si": 9, "O_O_bonds": 0}, "structure_from_the_learned_potentials": {"cell_angstrom": [10.5, 10.5, 28.0], "elements": "O O Si O O O O Si Si O O Si O O O Si O O Si Si Si O O Si O O O Si O O Si Si O O O O O Si Si O O O Si Si O O Si O O Si O O O O O O O O O Si O Si Si O O O O Si Si O O Si O Hf O Hf O Hf Hf O O Hf Hf O O O O Hf O O O O O O O Hf O Hf O Hf O Hf O O Hf O O Hf O O O Hf O Hf O O O O O Hf O O O Hf O O O O Hf Hf O Hf Hf Hf O O O Hf O O O O O Hf O Ge O O Be O O O Be O O O O Be O Ge Ge O Be Ge", "tags": "01110100010100111001001000001100110001001010111011101010000110101111011111221112112122221122211211111212211122222222111112111212122112122221122211111111111111111111", "positions_angstrom": [[2.293, 9.936, 7.051], [8.111, 0.321, 9.593], [5.368, 7.705, 11.909], [2.471, 5.488, 10.573], [10.026, 10.475, 7.256], [9.207, 7.143, 12.598], [7.614, 9.796, 5.947], [3.198, 8.731, 6.456], [0.568, 2.601, 8.524], [2.678, 9.238, 12.624], [9.346, 1.275, 5.159], [2.599, 7.675, 12.976], [1.461, 1.271, 8.532], [9.196, 4.045, 5.29], [3.485, 10.396, 14.863], [6.56, 6.029, 9.707], [8.134, 4.788, 13.083], [6.15, 9.936, 8.103], [1.002, 10.329, 7.95], [5.318, 3.645, 11.327], [3.392, 6.002, 7.332], [3.493, 7.612, 7.609], [5.385, 4.341, 12.866], [0.441, 7.893, 5.656], [5.853, 1.203, 6.141], [0.282, 7.858, 7.298], [1.754, 5.787, 7.399], [6.083, 5.442, 6.598], [8.038, 5.996, 10.495], [5.696, 0.212, 10.536], [0.398, 6.431, 8.108], [9.341, 2.633, 6.08], [5.993, 4.61, 10.227], [3.86, 3.354, 10.634], [2.081, 8.043, 5.384], [0.166, 2.857, 6.982], [4.703, 9.292, 5.974], [2.977, 4.271, 9.632], [6.062, 10.117, 6.486], [10.09, 9.16, 5.075], [10.328, 5.07, 11.525], [6.029, 2.026, 8.602], [1.025, 6.055, 11.0], [9.2, 10.286, 5.851], [0.251, 9.933, 9.444], [1.533, 3.712, 9.15], [0.062, 0.537, 13.018], [9.614, 5.577, 7.512], [5.493, 9.218, 12.387], [2.979, 0.126, 13.37], [9.857, 2.154, 9.499], [6.267, 6.156, 8.041], [0.102, 1.576, 16.83], [4.55, 5.86, 6.131], [1.616, 0.977, 13.137], [10.116, 6.56, 5.144], [7.469, 5.895, 5.825], [5.995, 3.833, 6.602], [8.076, 2.392, 7.059], [6.538, 0.547, 9.237], [3.956, 7.056, 12.333], [9.087, 5.544, 5.936], [5.603, 0.395, 12.156], [3.85, 4.76, 8.302], [9.832, 0.61, 11.599], [1.323, 7.124, 12.143], [5.767, 7.287, 10.388], [9.668, 0.58, 9.985], [6.465, 2.39, 7.084], [6.396, 0.705, 13.587], [0.402, 6.721, 9.654], [8.864, 5.704, 11.905], [1.163, 9.411, 17.446], [8.189, 0.721, 18.826], [4.569, 0.536, 20.916], [8.061, 1.797, 22.495], [9.916, 7.094, 18.667], [1.114, 5.742, 18.778], [3.106, 3.423, 17.135], [6.307, 2.948, 22.924], [6.264, 7.299, 19.073], [6.257, 8.758, 17.623], [9.807, 4.383, 21.392], [9.885, 1.906, 19.132], [4.568, 5.785, 20.91], [9.814, 0.507, 22.869], [1.058, 0.541, 20.911], [4.563, 7.045, 22.492], [7.698, 2.316, 17.744], [7.854, 7.464, 17.194], [9.816, 8.198, 22.922], [8.064, 8.513, 21.108], [4.566, 8.512, 21.103], [6.304, 10.181, 19.237], [6.306, 4.758, 19.148], [4.562, 1.798, 22.495], [2.382, 7.317, 14.51], [4.508, 6.126, 18.855], [6.431, 6.928, 12.92], [6.256, 3.735, 17.038], [4.253, 7.955, 17.724], [1.058, 1.798, 22.493], [7.213, 3.258, 15.04], [1.058, 3.265, 21.102], [1.06, 7.048, 22.488], [2.831, 9.882, 19.216], [4.996, 2.586, 18.223], [9.592, 3.384, 17.639], [6.318, 0.507, 22.866], [4.561, 3.259, 21.1], [2.81, 5.756, 22.854], [9.814, 9.635, 21.395], [8.057, 5.791, 20.911], [2.809, 4.378, 21.389], [8.058, 3.264, 21.104], [1.052, 5.788, 20.908], [10.356, 7.616, 15.499], [2.113, 2.86, 15.396], [2.909, 4.617, 19.205], [9.623, 8.532, 17.351], [10.45, 9.534, 13.596], [2.811, 8.195, 22.92], [4.523, 4.999, 17.179], [4.442, 0.805, 18.75], [9.749, 4.659, 19.269], [6.312, 5.756, 22.868], [8.072, 9.917, 17.301], [6.311, 8.197, 22.925], [5.718, 2.52, 14.015], [6.317, 9.631, 21.397], [8.069, 0.54, 20.913], [0.956, 0.655, 18.647], [7.969, 6.072, 18.771], [6.31, 4.382, 21.394], [4.954, 10.395, 17.075], [9.809, 2.949, 22.922], [2.811, 0.506, 22.862], [8.063, 7.045, 22.496], [2.81, 2.947, 22.92], [1.081, 4.171, 17.486], [9.791, 9.831, 19.169], [1.063, 8.515, 21.098], [9.808, 5.757, 22.864], [2.814, 9.631, 21.395], [2.615, 7.152, 19.401], [2.543, 8.359, 18.089], [6.549, 5.807, 15.05], [4.744, 2.888, 15.732], [4.633, 9.871, 15.638], [8.02, 8.556, 14.623], [1.745, 6.934, 17.118], [8.091, 4.773, 17.257], [8.508, 3.93, 14.506], [6.063, 2.297, 11.807], [4.104, 1.0, 12.584], [5.603, 8.58, 15.564], [2.613, 1.752, 18.24], [1.406, 7.217, 15.622], [9.777, 3.76, 15.456], [6.633, 7.496, 14.675], [9.565, 8.118, 13.974], [9.935, 1.636, 14.043], [6.526, 5.346, 13.487], [0.453, 2.406, 15.27]]}, "structure_after_r2SCAN": {"cell_angstrom": [10.5, 10.5, 28.0], "elements": "O O Si O O O O Si Si O O Si O O O Si O O Si Si Si O O Si O O O Si O O Si Si O O O O O Si Si O O O Si Si O O Si O O Si O O O O O O O O O Si O Si Si O O O O Si Si O O Si O Hf O Hf O Hf Hf O O Hf Hf O O O O Hf O O O O O O O Hf O Hf O Hf O Hf O O Hf O O Hf O O O Hf O Hf O O O O O Hf O O O Hf O O O O Hf Hf O Hf Hf Hf O O O Hf O O O O O Hf O Ge O O Be O O O Be O O O O Be O Ge Ge O Be Ge", "tags": "01110100010100111001001000001100110001001010111011101010000110101111011111221112112122221122211211111212211122222222111112111212122112122221122211111111111111111111", "positions_angstrom": [[2.293, 9.936, 7.051], [8.2, 0.317, 9.172], [5.175, 7.74, 11.858], [2.388, 5.445, 10.605], [10.026, 10.475, 7.256], [9.068, 7.361, 12.257], [7.614, 9.796, 5.947], [3.198, 8.731, 6.456], [0.568, 2.601, 8.524], [2.254, 9.247, 12.237], [9.346, 1.275, 5.159], [2.397, 7.782, 12.864], [1.461, 1.271, 8.532], [9.196, 4.045, 5.29], [3.17, 10.755, 14.26], [6.46, 6.025, 9.669], [7.872, 5.025, 12.898], [6.15, 9.936, 8.103], [1.002, 10.329, 7.95], [5.232, 3.665, 11.22], [3.392, 6.002, 7.332], [3.493, 7.612, 7.609], [5.191, 4.48, 12.676], [0.441, 7.893, 5.656], [5.853, 1.203, 6.141], [0.282, 7.858, 7.298], [1.754, 5.787, 7.399], [6.083, 5.442, 6.598], [7.953, 6.109, 10.325], [6.142, 0.269, 10.637], [0.398, 6.431, 8.108], [9.341, 2.633, 6.08], [6.045, 4.527, 10.148], [3.808, 3.34, 10.526], [2.081, 8.043, 5.384], [0.166, 2.857, 6.982], [4.703, 9.292, 5.974], [2.913, 4.295, 9.596], [6.062, 10.117, 6.486], [10.09, 9.16, 5.075], [10.136, 5.078, 11.448], [6.029, 2.026, 8.602], [0.921, 5.996, 11.002], [9.2, 10.286, 5.851], [0.272, 9.923, 9.437], [1.481, 3.76, 9.103], [-0.213, 0.721, 12.75], [9.614, 5.577, 7.512], [5.179, 9.285, 12.177], [2.627, 0.232, 12.757], [9.887, 2.151, 9.526], [6.267, 6.156, 8.041], [-0.356, 1.956, 16.441], [4.55, 5.86, 6.131], [1.309, 1.142, 12.473], [10.116, 6.56, 5.144], [7.469, 5.895, 5.825], [5.995, 3.833, 6.602], [8.076, 2.392, 7.059], [6.623, 0.559, 9.174], [3.76, 7.126, 12.303], [9.087, 5.544, 5.936], [5.29, 0.445, 12.003], [3.85, 4.76, 8.302], [9.389, 0.484, 11.449], [1.15, 6.956, 12.24], [5.546, 7.176, 10.367], [9.621, 0.548, 9.857], [6.465, 2.39, 7.084], [5.503, 0.712, 13.735], [0.401, 6.735, 9.65], [8.717, 5.851, 11.744], [0.644, 9.827, 16.996], [7.703, 1.184, 18.373], [4.064, 1.065, 20.457], [7.556, 2.326, 22.036], [9.354, 7.612, 18.143], [0.622, 6.231, 18.367], [2.641, 3.95, 16.79], [5.802, 3.478, 22.465], [5.824, 7.817, 18.577], [5.737, 9.287, 17.109], [9.302, 4.912, 20.934], [9.406, 2.385, 18.722], [4.063, 6.314, 20.452], [9.309, 1.036, 22.41], [0.553, 1.07, 20.453], [4.058, 7.574, 22.033], [7.205, 2.814, 17.389], [7.272, 7.842, 16.522], [9.312, 8.727, 22.463], [7.559, 9.042, 20.65], [4.061, 9.041, 20.645], [5.797, 10.7, 18.764], [5.835, 5.269, 18.685], [4.057, 2.326, 22.036], [2.213, 7.686, 14.43], [4.011, 6.705, 18.425], [6.273, 7.093, 12.883], [5.804, 4.313, 16.673], [3.764, 8.543, 17.338], [0.554, 2.327, 22.035], [6.886, 3.421, 14.766], [0.553, 3.794, 20.643], [0.555, 7.577, 22.03], [2.326, 10.395, 18.746], [4.478, 3.099, 17.828], [9.134, 3.834, 17.258], [5.813, 1.036, 22.408], [4.056, 3.788, 20.641], [2.305, 6.285, 22.395], [9.309, 10.164, 20.937], [7.552, 6.32, 20.453], [2.304, 4.907, 20.931], [7.553, 3.793, 20.645], [0.548, 6.318, 20.45], [10.008, 7.779, 15.167], [1.713, 3.313, 15.03], [2.411, 5.139, 18.774], [9.157, 9.007, 16.799], [10.248, 9.835, 13.596], [2.306, 8.724, 22.461], [4.032, 5.551, 16.803], [3.987, 1.266, 18.172], [9.262, 5.184, 18.845], [5.807, 6.285, 22.409], [7.6, 10.337, 16.853], [5.806, 8.726, 22.467], [5.313, 2.745, 13.93], [5.812, 10.16, 20.939], [7.564, 1.069, 20.454], [0.474, 1.117, 18.207], [7.494, 6.57, 18.315], [5.805, 4.911, 20.936], [4.635, 10.97, 16.433], [9.304, 3.478, 22.463], [2.306, 1.035, 22.404], [7.558, 7.574, 22.037], [2.305, 3.476, 22.461], [0.594, 4.636, 17.108], [9.306, 10.316, 18.706], [0.558, 9.044, 20.639], [9.303, 6.286, 22.405], [2.309, 10.16, 20.936], [2.134, 7.687, 19.041], [2.049, 8.856, 17.684], [6.144, 5.916, 14.919], [4.282, 3.46, 15.405], [4.651, 10.498, 14.753], [7.789, 8.832, 14.241], [1.348, 7.346, 16.811], [7.691, 5.237, 16.858], [8.14, 4.155, 14.208], [5.814, 2.291, 11.88], [3.733, 0.877, 11.753], [5.291, 8.886, 15.135], [2.129, 2.222, 17.782], [1.055, 7.531, 15.326], [9.391, 4.092, 15.102], [6.506, 7.658, 14.735], [9.335, 8.359, 13.626], [9.717, 1.951, 13.643], [6.239, 5.556, 13.335], [0.09, 2.784, 14.919]]}, "run_times": ["melt and quench of 2 cells with the learned potential PET-MAD, 64 runs (164 atoms): 3,076 to 6,267 s each on 4 vCPUs (AMD EPYC).", "r²SCAN relaxation, 128 runs (164 atoms): 103 to 547 s each on 16 vCPUs (AMD EPYC, Intel Xeon).", "HSE06 single point, 4 runs (164 atoms): 415 to 1,285 s each on 16 vCPUs (AMD EPYC, Intel Xeon)."]}